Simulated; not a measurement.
{"what": "The passage of one Fe atom through monolayer 1H-WSe₂ with two Se vacancies, one in each face and as close as they can be.", "series": ["Metals through monolayer 1H-WSe₂ with two Se vacancies, one in each face and as close as they can be (the metal changes)", "Fe through openings in monolayer 1H-WSe₂ (the opening changes)", "Fe through sheets with two chalcogen vacancies, one in each face and as close as they can be (the sheet changes)"], "method": "Plane-wave PAW DFT in our DFT code, with a smooth cutoff about 510 eV, Gaussian smearing of 0.01 eV, a dipole correction and a search for lower electronic states at each minimum and top. Structures, and every value that names no other method, are from r²SCAN+rVV10 on Γ alone, at its own lattice constant. The values of HSE06+rVV10, rev-vdW-DF2, RPBE are single points at those structures, and not their own minima or saddles. HSE06's rVV10 has our DFT code's own fitted damping. RPBE has no dispersion. Each value under energies includes the change that r²SCAN+rVV10 gave on a Γ-centred 3×3 k-mesh. The periodic cell is neutral, with one guest, and the sheet free-standing, with no substrate, metal film or field. Energies are static, with no zero-point or thermal terms, and with collinear spin and no spin–orbit coupling.", "search": "The learned potential PET-MAD-S 1.6 proposed the structures: it dropped the atom on up to ten spots of each face (or of one, where they're alike) and put it at 16 random places in the sheet, all within 2.5 Å of the defect's middle, and relaxed 9 ways through, of which 2 had their minima relaxed in DFT. The minima and tops given here were then relaxed in r²SCAN+rVV10, with every atom free and the cell fixed, the tops by a climbing elastic band. The atom was also dropped into the widest channel in r²SCAN+rVV10 itself. The path is the lowest over all those hops, which may be joined through copies by symmetry. Hops that looked far lower than the highest weren't climbed. No path was tried on which the atom stays behind in place of one of the sheet's, so a lower route may exist.", "lab_check": "The barriers are unchecked, as we found no measured one for a metal's passage through a known opening. Against related measurements, mostly on supported sheets or bulk crystals, r²SCAN+rVV10 missed two of our marks. Taking a top under the free atom's energy plus 0.3 eV as passable, it gave 4 of 5 reported outcomes (3 of them inferred with DFT's help), but not the only one that was blocked, Au at bilayer silica. For K on graphene it gave a binding 46% (0.46 eV) stronger, and a height just over 7% lower, than those on graphite, against marks of 25% and 7%. It met our marks on 6 bond lengths in graphene's holes (1.2% off on average; 4 are EXAFS fits of N-doped carbon powders) and on adatoms' sites and magnetism (5 of 6 right, but not Co's site).", "known_errors": "The search can miss a lower path or minimum. A second one, with other random starts and twice the effort, moved 5 of 58 random cases' barriers by over 0.1 eV: one down by 0.4 eV (53%), and four up by 8 to 14%. Another learned potential led DFT to a barrier over 0.1 eV lower in 2 of 27 (by 4 to 5%), and to such a deeper minimum in 1 of 28 (by 7% of its binding). Cells about twice as large moved 10 barriers by 0.05 eV on average (1.5% of their mean, but 45% of the smallest), and their binding energies by up to 7%, though the cases that depend most on the k-mesh weren't among them. In 4 cases VASP, on the same structures, differed by up to 0.02 eV in the barrier (at most 8%) and up to 0.13 eV in the binding energy (29% of that one).", "definitions": "A minimum counts if the guest has pulled none of the sheet's atoms from its place and lies within 3.3 Å of the defect's axis, or else only where no other was found. A landing is the lowest such one that an atom dropped from that side relaxed into, which can lie within the sheet, or at which the proposed paths stopped at over 2.2 Å from the middle on that side, if the way from there has the same top. A barrier is the path's top over that landing, so it leaves out the energy to get away again afterwards. The binding energy is the free atom's and the empty sheet's, less that of the deepest minimum that counts, which needn't lie on the path. A height is over the sheet's middle plane, as that lies about the atom. The solid metal is bcc Fe.", "empty_sheet": {"cell": "W27Se52", "unstrained_lattice_constant_A": 3.299, "faces_are_alike": true, "widest_straight_channel_radius_to_the_nuclei_A": 1.79, "cell_moment_muB": {"r²SCAN+rVV10": 0.0, "HSE06+rVV10": 0.0, "rev-vdW-DF2": 0.0, "RPBE": 0.0}, "highest_filled_and_lowest_empty_level_from_the_upper_vacuum_eV": {"r²SCAN+rVV10": [-5.39, -4.09], "HSE06+rVV10": [-5.62, -3.93]}, "about": "This is the lowest form that was found from starts near the plain cut. One whose atoms have hopped to other sites could be lower.", "largest_move_as_the_opening_relaxed_A": 0.29}, "free_atom_moment_muB": {"r²SCAN+rVV10": 4.0, "HSE06+rVV10": 4.0, "rev-vdW-DF2": 4.0, "RPBE": 4.0}, "outcome": "In r²SCAN+rVV10 the cell's moment is 2 μB at the upper landing and 0 at the top, so the barrier assumes that the spin changes freely on the way. In r²SCAN+rVV10 the opening holds the atom 2.1 eV more tightly than the perfect sheet does, so getting away costs more than passing.", "energies": {"barrier_from_above_eV": {"r²SCAN+rVV10": 1.91, "HSE06+rVV10": 2.33, "rev-vdW-DF2": 1.56, "RPBE": 1.84}, "binding_energy_eV": {"r²SCAN+rVV10": 3.44, "HSE06+rVV10": 2.86, "rev-vdW-DF2": 3.51, "RPBE": 2.79}, "top_over_the_free_atom_eV": {"r²SCAN+rVV10": -1.52, "HSE06+rVV10": -0.53, "rev-vdW-DF2": -1.96, "RPBE": -0.96}, "deepest_minimum_over_the_solid_metal_eV": {"r²SCAN+rVV10": 1.45}, "top_over_the_solid_metal_eV": {"r²SCAN+rVV10": 3.36}, "deepest_minimum_over_an_adatom_on_the_perfect_sheet_eV": {"r²SCAN+rVV10": -2.15, "HSE06+rVV10": -2.52, "rev-vdW-DF2": -1.98, "RPBE": -1.97}, "top_over_an_adatom_on_the_perfect_sheet_eV": {"r²SCAN+rVV10": -0.24, "HSE06+rVV10": -0.19, "rev-vdW-DF2": -0.42, "RPBE": -0.13}}, "agreement": {"barrier_from_above": "The 4 functionals span 0.77 eV (40% of r²SCAN+rVV10's value), and agree on the sign.", "binding_energy": "The 4 functionals span 0.72 eV (21% of r²SCAN+rVV10's value), and agree on the sign.", "top_over_the_free_atom": "The 4 functionals span 1.43 eV (94% of r²SCAN+rVV10's value), and agree on the sign."}, "rates": {"about": "log₁₀ of the passages a second of an atom at the upper landing, by Arrhenius's law with an assumed, and not calculated, attempt frequency of 10¹³ per second. It leaves out getting away on the far side, and the atom's leaving by easier ways.", "at_100_C": {"r²SCAN+rVV10": -12.8, "HSE06+rVV10": -18.5, "rev-vdW-DF2": -8.1, "RPBE": -11.9, "spread_in_decades": 10.4}, "at_400_C": {"r²SCAN+rVV10": -1.3, "HSE06+rVV10": -4.4, "rev-vdW-DF2": 1.3, "RPBE": -0.8, "spread_in_decades": 5.8}}, "landing_from_above": {"height_A": 1.84, "nearest_neighbours_A": {"W": [2.5, 2.5, 2.51]}, "guest_hirshfeld_moment_muB": 2.81, "guest_bader_charge_e": 0.31, "largest_move_of_a_sheet_atom_A": 0.14, "cell_moment_muB": {"r²SCAN+rVV10": 2.0, "HSE06+rVV10": 2.0, "rev-vdW-DF2": 2.0, "RPBE": 2.0}, "highest_filled_and_lowest_empty_level_from_the_upper_vacuum_eV": {"r²SCAN+rVV10": [-4.42, -4.02], "HSE06+rVV10": [-4.64, -3.86]}}, "top_of_the_path": {"height_A": -0.0, "nearest_neighbours_A": {"W": [2.21, 2.25, 2.48, 2.96], "Se": [2.6, 2.6, 2.6, 2.6]}, "guest_hirshfeld_moment_muB": 1.96, "guest_bader_charge_e": 0.16, "sheet_bonds_opened": ["W–W from 2.80 to 4.19 Å"], "largest_move_of_a_sheet_atom_A": 0.73, "cell_moment_muB": {"r²SCAN+rVV10": 0.0, "HSE06+rVV10": 0.0, "rev-vdW-DF2": 0.0, "RPBE": 0.0}, "highest_filled_and_lowest_empty_level_from_the_upper_vacuum_eV": {"r²SCAN+rVV10": [-4.94, -4.57], "HSE06+rVV10": [-5.3, -4.44]}, "energy_of_bending_the_sheet_alone_eV": 3.71}, "path": {"about": "From above to below, in r²SCAN+rVV10, without the finer mesh. Energies count from the landing from above, and the images' include the smearing's entropy.", "steps": [{"minimum_eV": 0.0, "height_A": 1.84, "nearest_neighbours_A": {"W": [2.5, 2.5, 2.51]}}, {"hop": "climbed", "top_eV": 1.9, "images_height_A": [1.84, 1.63, 1.22, 0.62, -0.0, -0.67, -1.14, -1.69, -1.83], "images_eV": [0.0, 0.15, 0.71, 1.64, 1.9, 1.56, 0.82, 0.1, 0.0], "images_cell_moment_muB": [2.0, 2.0, 2.0, 2.0, 0.0, 2.0, 2.0, 2.0, 2.0]}, {"minimum_eV": 0.0, "height_A": -1.84, "nearest_neighbours_A": {"W": [2.5, 2.5, 2.51]}}], "crosses_this_far_from_the_axis_A": 1.5, "higher_paths_tops_eV": [2.03]}, "structures": {"about": "Cartesian positions in Å, from r²SCAN+rVV10, of the guest and of 24 of the sheet's atoms about its way.", "cell": [[14.846, 8.572, 0.0], [-14.846, 8.572, 0.0], [0.0, 0.0, 17.0]], "empty": ["W 3.25 -1.87 0.00", "W 1.40 0.81 0.00", "Se 3.16 0.02 1.65", "Se 3.16 0.02 -1.65", "W 4.89 0.95 0.00", "W -1.40 0.81 0.00", "W -3.27 3.76 0.00", "Se -1.59 2.73 1.65", "Se -1.59 2.73 -1.65", "W 0.00 3.75 0.00", "Se 1.59 2.73 1.65", "Se 1.59 2.73 -1.65", "Se 0.00 5.68 1.66", "Se 0.00 5.68 -1.66", "W 3.27 3.76 0.00", "W -3.25 -1.87 0.00", "Se -1.56 -2.74 1.65", "Se -1.56 -2.74 -1.65", "W 0.00 -1.62 0.00", "Se 1.56 -2.74 1.65", "Se 1.56 -2.74 -1.65", "W -4.89 0.95 0.00", "Se -3.16 0.02 1.65", "Se -3.16 0.02 -1.65"], "landing_from_above": ["Fe 0.00 0.08 1.84", "W 3.29 -1.87 0.00", "W 1.54 0.81 0.00", "Se 3.24 0.00 1.68", "Se 3.23 -0.01 -1.69", "W 4.92 0.95 -0.01", "W -1.54 0.81 0.00", "W -3.28 3.77 0.00", "Se -1.61 2.74 1.66", "Se -1.61 2.75 -1.65", "W 0.00 3.75 0.01", "Se 1.61 2.74 1.66", "Se 1.60 2.74 -1.65", "Se 0.00 5.68 1.66", "Se 0.00 5.67 -1.65", "W 3.28 3.77 0.00", "W -3.28 -1.87 0.00", "Se -1.60 -2.75 1.67", "Se -1.59 -2.74 -1.65", "W 0.00 -1.65 0.03", "Se 1.60 -2.75 1.67", "Se 1.59 -2.74 -1.65", "W -4.92 0.95 -0.01", "Se -3.24 0.00 1.68", "Se -3.23 -0.01 -1.69"], "top_of_the_path": ["Fe -0.04 1.47 0.00", "W 3.38 -1.90 0.00", "W 2.06 0.66 0.00", "Se 3.49 -0.09 1.81", "Se 3.49 -0.09 -1.81", "W 5.04 0.92 0.00", "W -2.13 0.75 0.00", "W -3.32 3.75 0.00", "Se -1.63 2.72 1.62", "Se -1.63 2.72 -1.62", "W -0.01 3.95 0.00", "Se 1.61 2.68 1.61", "Se 1.61 2.68 -1.61", "Se 0.00 5.75 1.73", "Se 0.00 5.75 -1.73", "W 3.31 3.74 0.00", "W -3.35 -1.85 0.00", "Se -1.55 -2.62 1.62", "Se -1.55 -2.62 -1.62", "W 0.11 -1.49 0.00", "Se 1.61 -2.68 1.65", "Se 1.61 -2.68 -1.65", "W -5.06 0.93 0.00", "Se -3.51 -0.08 1.82", "Se -3.51 -0.08 -1.82"]}, "run_times": ["relaxation with r²SCAN+rVV10 in our DFT code (3 atoms): 8 s on 8 vCPUs (AMD EPYC).", "starting structures, relaxed by the learned potential PET-MAD-S 1.6 (79 atoms): 44 s on 4 vCPUs (AMD EPYC).", "r²SCAN+rVV10 relaxations in our DFT code, with searches for lower electronic states, 20 runs (79 to 80 atoms): 139 to 1,446 s each on 16 vCPUs (AMD EPYC).", "a search for resting places and paths, by the learned potential PET-MAD-S 1.6 (80 atoms): 1,358 s on 8 vCPUs (AMD EPYC).", "r²SCAN+rVV10 climbing elastic band in our DFT code, with a search for lower electronic states at its top, 3 runs (80 atoms): 2,845 to 4,809 s each on 16 vCPUs (AMD EPYC).", "single points in our DFT code, with searches for lower electronic states, by r²SCAN+rVV10, rev-vdW-DF2, RPBE, 4 runs (1 to 80 atoms): 396 to 1,503 s each on 16 vCPUs (AMD EPYC).", "HSE06+rVV10 single point in our DFT code, started from r²SCAN+rVV10's, with searches for lower electronic states, 4 runs (1 to 80 atoms): 28 to 91 s each on one H200.", "single points in our DFT code, with searches for lower electronic states, by r²SCAN+rVV10 (79 atoms): 425 s on 16 vCPUs (AMD EPYC).", "r²SCAN+rVV10 relaxation of the solid metal in our DFT code (1 atoms): 9 s on 8 vCPUs (AMD EPYC)."]}